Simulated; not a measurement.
{"formula": "PtAu6Zn10", "space_group": "P-31m", "property": "Mössbauer parameters", "of": {"nucleus": "197Au"}, "method": {"name": "r²SCAN", "program": "dft", "known_error": "Those of linear gold(I) were 11 to 38% too small, and those of square-planar gold(III) up to 1.9 mm/s off, most of all where the measured one is near zero."}, "notes": ["Spin–orbit coupling is left out, which can move the gradients at and beside Pt and Au. In our tests it moved some heavy elements' by next to nothing, and Bi's in Bi₂Se₃ by over half.", "The line was fitted to shifts from −1.47 to +2.45 mm/s, so one outside that range may be further off."], "values": {"sites": {"Au": {"isomer_shift_mm_per_s": null, "quadrupole_splitting_mm_per_s": -1.27, "Vzz_1e21_V_per_m2": -11.7, "asymmetry": 0.38, "Vzz_axis": "at 45° to its shortest bond (to Zn)"}}}, "structure": {"cell": {"a": 7.633, "c": 5.306}, "sites": [["Pt", "1a", 0, 0, 0], ["Au", "6k", 0.3834, 0, 0.2297], ["Zn", "2c", "1/3", "2/3", 0], ["Zn", "2d", "1/3", "2/3", 0.5], ["Zn", "6k", 0.2669, 0, 0.7058]], "relaxed_in": "r²SCAN", "starting_structure": "a calculated one from the Alexandria database"}, "ground_state": {"method": "r²SCAN", "program": "dft", "energy_above_hull_meV_per_atom": 39, "magnetic_order": "none"}, "notes_on_the_results": {"notes": ["The parameters are for atoms at rest. Velocities are for the γ ray of 77.3 keV. The splitting has the sign of eQVzz, for the ground level's tabulated quadrupole moment Q of +547 mb (Stone, IAEA, INDC(NDS)-0833, 2021).", "At Au the isomer shift comes out as +3.15 mm/s.", "By Löwdin's projections in the DFT code, Au's d orbitals hold 9.78 electrons, and dxy + dx²−y² − (dxz + dyz)/2 − dz² is +0.01, with z along the axis of Vzz. These counts move charge from anions to cations, so they compare only between sites with like neighbours, and to about 0.03 electron. A positive imbalance makes Vzz more positive, but uneven p orbitals, which aren't counted, often outweigh it.", "The isomer shift is against a source in Pt, from the density at the nucleus by a straight line that is fitted to the measured shifts of 12 sites. It misses those by nearly a fifth of their range, so the shift isn't given as a value."]}, "run_times": {"this_property": ["r²SCAN single point with electric field gradients (17 atoms, 768 k-points): 68 s on 4 vCPUs (Intel Xeon).", "r²SCAN single point with electric field gradients on a coarser k-mesh as a check (17 atoms, 490 k-points): 77 s on 4 vCPUs (Intel Xeon).", "r²SCAN single point (17 atoms, 490 k-points): 55 s on 16 vCPUs (Intel Xeon).", "Together these used 24 vCPU-minutes."]}}